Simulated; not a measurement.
{"formula": "ZrCuAuIn", "space_group": "F-43m", "property": "relaxed structure and formation energy", "method": {"name": "r²SCAN", "program": "our DFT code", "known_error": "On alloys and other crystals with few anions or none in our tests, it missed measured formation enthalpies by 0.05 eV per atom and volumes by 1.5% on average. Its competing phases and elements may have used any of our builds. Put on one zero, their energies agreed within 0.13 meV per atom in nine of ten, but about one magnetic run in fifty ended in another state."}, "notes": ["A learned potential took the relaxation's first steps, and DFT finished it. No distortion of lower symmetry was looked for, except any that an order of spins or orbitals brings, so the crystal may be unstable against one.", "The values with spin–orbit coupling rest on a further run, with no atom moved. All the others leave it out. In our tests on six compounds, our DFT code and VASP differed by 0.01 eV per atom on average in the coupling's effect on the formation energy.", "The hull is built from a list of measured and predicted phases of these elements, in the same method. Most of those were relaxed by a learned potential and then loosely by DFT, which in a few left the potential's cell as it was.", "In our tests the cohesive energies of 22 transition metals missed by 0.4 eV per atom on average, and a compound carries its elements' errors in proportion.", "The states at the Fermi level are averaged over about 0.1 eV.", "The formation energy is relative to ω-Zr (lower in r²SCAN than its usual form), fcc Cu, fcc Au and tetragonal In.", "Our list of phases has no other structure of this formula, so none was compared."], "structure": {"cell": {"a": 6.603}, "sites": [["Zr", "4a", 0, 0, 0], ["Cu", "4c", 0.25, 0.25, 0.25], ["Au", "4d", 0.75, 0.75, 0.75], ["In", "4b", 0.5, 0.5, 0.5]], "relaxed_in": "r²SCAN", "before_relaxation": {"source": "a calculated one from the Open Quantum Materials Database", "space_group": "F-43m", "cell": {"a": 6.659}, "sites": [["Zr", "4a", 0, 0, 0], ["Cu", "4c", 0.25, 0.25, 0.25], ["Au", "4d", 0.75, 0.75, 0.75], ["In", "4b", 0.5, 0.5, 0.5]]}}, "values": {"formation_energy_eV_per_atom": -0.375, "energy_above_hull_meV_per_atom": 88, "cohesive_energy_eV_per_atom": 4.23, "band_gap_eV": 0.0, "states_at_fermi_level_per_eV_per_atom": 0.33, "unenhanced_sommerfeld_coefficient_mJ_per_K2_per_mol_of_atoms": 0.78, "density_g_per_cm3": 10.76, "volume_Å3_per_atom": 17.99, "magnetic_order": "none", "formation_energy_with_spin_orbit_eV_per_atom": -0.393, "band_gap_with_spin_orbit_eV": 0.0, "states_at_fermi_level_with_spin_orbit_per_eV_per_atom": 0.33, "dimensions_of_bonding": 3, "is_polar": false, "nearest_neighbours_Å": {"Cu–In": 2.86, "Zr–Au": 2.86, "Zr–Cu": 2.86}, "neighbours": {"Zr": "4 Cu at 2.86 Å, 4 Au at 2.86 Å and 6 In at 3.30 Å", "Cu": "4 In at 2.86 Å, 4 Zr at 2.86 Å and 6 Au at 3.30 Å", "Au": "4 Zr at 2.86 Å, 4 In at 2.86 Å and 6 Cu at 3.30 Å", "In": "4 Cu at 2.86 Å, 4 Au at 2.86 Å and 6 Zr at 3.30 Å"}, "lowest_mixture_of_other_formulas": [{"formula": "ZrAuIn", "space_group": "F-43m", "share_of_atoms": 0.517, "formation_energy_eV_per_atom": -0.617, "structure_is_from": "the Materials Project"}, {"formula": "ZrCu4Au", "space_group": "F-43m", "share_of_atoms": 0.362, "formation_energy_eV_per_atom": -0.29, "structure_is_by_analogy": true}, {"formula": "Zr2CuIn5", "space_group": "P4_2/mnm", "share_of_atoms": 0.069, "formation_energy_eV_per_atom": -0.335, "structure_is_by_analogy": true}, {"formula": "AuIn2", "space_group": "Fm-3m", "share_of_atoms": 0.052, "formation_energy_eV_per_atom": -0.312, "structure_is_from": "the Materials Project"}], "energy_above_that_mixture_meV_per_atom": 88}, "notes_on_the_results": {"notes": ["No lower state came from starting with parallel spins."]}, "run_times": {"relaxation_and_ground_state": ["The learned potential PET-MAD, first guess at the structure, which DFT may not use (4 atoms): 10 s on 4 vCPUs (AMD EPYC).", "Our DFT code, r²SCAN single point, 4 runs (4 atoms): from 5 s (432 k-points, light settings) to 8 s (432 k-points, spin-polarised, light settings) on 4 vCPUs (Intel Xeon), summing to 26 s.", "Our DFT code, r²SCAN relaxation, 2 runs (4 atoms, 4 steps): 7 s (8×8×8 k-mesh) and 22 s (14×14×14 k-mesh) on 4 vCPUs (Intel Xeon).", "Our DFT code, r²SCAN single point with band energies (4 atoms, 9×9×9 k-mesh, bands at 108 k-points): 14 s on 4 vCPUs (Intel Xeon).", "Our DFT code, r²SCAN single point with density of states (4 atoms, 12×12×12 k-mesh): 12 s on 4 vCPUs (Intel Xeon).", "Our DFT code, r²SCAN+SOC single point with density of states (4 atoms, 12×12×12 k-mesh): 6 s on 16 vCPUs (AMD EPYC).", "Together these used 7.7 vCPU-minutes."]}}